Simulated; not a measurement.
{"formula": "OsSb2", "space_group": "Pnnm", "property": "relaxed structure and ground state", "method": {"name": "MS2", "program": "VASP 6.6.1", "in_general": "The crystal is relaxed with density functional theory in VASP, a plane-wave PAW code, using MS2, a meta-GGA functional, with spin. DFT starts from a learned potential's guess (PET-MAD or PET-OMat) where that lies near the starting structure, and from the starting structure too where the guess goes far. A few collinear magnetic orders are tried wherever a moment survives, and the relaxation keeps the starting symmetry unless such an order lowers it. All this is at 0 K, for perfectly ordered crystals, without zero-point energy, spin–orbit coupling, a Hubbard U or long-range dispersion forces. VASP gives the energies, forces and stresses, and our own optimiser moves the atoms and the cell, with the stress corrected for the finite cutoff. In our tests, runs on one structure settled in states up to 0.17 eV per atom apart, and volumes were up to 8% too small."}, "caution": "Some of these results are doubtful; see the notes after them.", "values": {"volume_Å3_per_atom": 21.17, "density_g_per_cm3": 11.34, "formation_energy_eV_per_atom": -0.051, "band_gap_eV": 0.36, "least_direct_gap_eV": 0.84, "magnetic_order": "none"}, "structure": {"cell": {"a": 5.956, "b": 6.68, "c": 3.193}, "sites": [["Os", "2a", 0, 0, 0], ["Sb", "4g", 0.1822, 0.3564, 0]], "relaxed_in": "MS2", "starting_structure": "a measured one from the Crystallography Open Database", "before_relaxation": {"space_group": "Pnnm", "cell": {"a": 5.938, "b": 6.696, "c": 3.204}, "sites": [["Os", "2a", 0, 0, 0], ["Sb", "4g", 0.1804, 0.3589, 0]]}}, "measured": ["Measured at 298 K: a = 5.938 Å, b = 6.696 Å and c = 3.204 Å (Bugaris et al., Inorganic Chemistry, 2014; COD 4340967). The relaxed volume is 0.3% smaller. In the measured cell, the relaxed fractional coordinates put every atom within 0.02 Å of its measured place."], "notes_on_the_results": {"notes": ["Relaxed OsSb₂: space group Pnnm, 6 atoms in the primitive cell, 21.17 Å³ per atom, 11.34 g/cm³", "Neighbours: Os has 6 Sb (2 at 2.62 and 4 at 2.66 Å) and 2 Os at 3.19 Å. Sb has 3 Os (1 at 2.62 and 2 at 2.66 Å) and 3 Sb (1 at 2.90 and 2 at 3.19 Å).", "Formation energy: −0.051 eV per atom, from hcp Os (space group P6_3/mmc) and rhombohedral Sb (space group R-3m).", "Magnetism: no moments survive from a start with parallel spins.", "Band gap (MS2): 0.36 eV, indirect, from the zone-boundary point k = (0.5, 0.5, 0.5) to a point near k = (0, 0, 0.25). The least direct gap is 0.84 eV, at a point near k = (0.01, 0.29, 0.25). Here k is in the reciprocal axes of the conventional cell.", "With the PAW file Sb_sv_GW, MS2's forces can be rough on this run's grid, so the atoms' positions and the cell may be slightly off, and with them the gap and its edges' k-points."], "on_the_method": {"caveats": ["With the PAW file Sb_sv_GW, MS2's forces can be rough on this run's grid, so the atoms' positions and the cell may be slightly off, and with them the gap and its edges' k-points."]}}, "run_times": {"this_calculation": ["VASP, MS2 single point, 3 runs (6 atoms): from 2.5 min (168 k-points) to 4.8 min (32 k-points, spin-polarised, light settings) on 4 vCPUs, summing to 9.9 min.", "The learned potential PET-OMat, finite-difference Hessian to precondition DFT's relaxation (6 atoms): 10 s on 4 vCPUs (AMD EPYC).", "VASP, MS2 relaxation (6 atoms, 72 k-points, 6 steps): 17 min on 4 vCPUs (AMD EPYC).", "VASP, MS2 single point with band energies (6 atoms, 168 k-points, bands at 209 k-points): 8.7 min on 16 vCPUs (AMD EPYC).", "Together these used 4.1 vCPU-hours."]}}